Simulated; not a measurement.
{"formula": "GeSe", "space_group": "P6_3mc", "property": "Bader charges", "method": {"name": "r²SCAN+rVV10, with Bader's analysis of the density", "program": "our DFT code", "known_error": "In our tests on over 100 crystals, our DFT code's and VASP's mean charges of an element differed by 0.01 e in the median, and by about 0.3 e at most, in perchlorates, where our DFT code's match a calculation with all the electrons."}, "notes": ["A Bader charge is not an oxidation state: in a salt it's usually smaller, and in an alloy it also counts how the atoms share the space.", "Our own script averages the atoms' charges, and gives any maximum of the density on a bond between two like atoms of a non-metal or metalloid to those atoms."], "caution": "The crystal's structure or ground state is in some doubt; see the notes after the results.", "structure": {"cell": {"a": 3.753, "c": 15.551}, "sites": [["Ge", "2a", 0, 0, 0], ["Ge", "2b", "1/3", "2/3", 0.1247], ["Se", "2b", "1/3", "2/3", 0.414], ["Se", "2b", "1/3", "2/3", 0.7108]], "relaxed_in": "r²SCAN+rVV10", "starting_structure": "a calculated one from the Open Quantum Materials Database"}, "values": {"mean_charges_e": {"Ge": 0.57, "Se": -0.57}, "mean_basin_volumes_Å3": {"Ge": 17.4, "Se": 30.0}}, "ground_state": {"method": "r²SCAN+rVV10", "program": "our DFT code", "energy_above_hull_meV_per_atom": 0, "magnetic_order": "none"}, "notes_on_the_results": {"notes": ["The remaining notes are on the crystal's structure and ground state.", "In r²SCAN+rVV10, a gap as narrow as this crystal's is often half the real one, or less."]}, "run_times": {"this_property": ["Our DFT code, r²SCAN+rVV10 single point with Bader charges (8 atoms, 300 k-points): 13 s on 4 vCPUs (AMD EPYC)."]}}